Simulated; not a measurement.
{"step": "SiHCl3* → SiHCl2* + Cl*", "covered_by": "Cl*, 10 in the cell, or 8.7 a nm²", "face": "NiSi₂(111)", "about": "Part of a network of reactions for the thermal atomic layer deposition of NiSi2 on itself. The slab was cut from the crystal at rev-vdW-DF2's lattice (a = 5.437 Å), and is 10.9 Å thick, with its lowest 50% of atoms held and Si outermost. In rev-vdW-DF2 it had the lowest surface energy of 18 endings of 9 low-index faces that aren't polar, each in its smallest cell, at chemical potentials midway between those of the film's equilibria with its two neighbouring solids. In rev-vdW-DF2's tests of this slab with Cl, CO and an adatom, a finer k-mesh than the energies' moved an energy of adsorption by up to 0.02 eV (2.5%), a wider cell (where the site was the same) by 0.009 eV (1.1%), and more held layers by 0.01 eV (1.2%), where the percentages are of those energies' mean size.", "method": "Plane-wave PAW DFT in our DFT code. rev-vdW-DF2 made the structures and vibrations, from starts that learned potentials proposed, and r²SCAN+rVV10, optB88-vdW and RPBE are single points on those structures. optB88-vdW is close kin to rev-vdW-DF2, so their agreement shows little. RPBE has no dispersion, so it binds large fragments too weakly, to the slab and to each other. A star marks what is adsorbed. Energies are electronic, with no zero-point energy unless they say so. PET-MAD ran with D3 dispersion. The slab is Ni36Si72, with its lowest 54 atoms held, in a cell of 1.15 nm² by 30 Å, with a dipole correction. Its k-mesh is 2×2 shifted for structures and 3×3 shifted for energies, which are extrapolated from a Gaussian smearing of 0.2 eV. Each energy had a search for lower electronic states. rev-vdW-DF2's also tested for a magnet, and the other methods have spin only where it found one. In a bond or a structure the slab's atoms are marked (s) and the layer's (l), and z is from the slab's highest atom under the layer alone. Atoms count as bonded within 1.22 times the sum of their covalent radii plus 0.1 Å, and hollows of different stacking aren't told apart. Wavenumbers are with the slab held still, so by the reduced mass the stretch of a bond to one of its atoms is too low, by up to about half where that atom is much the lighter. The layer is held still too, so the stretch of a heavy atom's bond to one of its light atoms can be several times too low. The layer's copies are spectators, and whatever the equation names is added to them. Every structure has that same count, which stay whole on the slab but are arranged anew, and its energy is taken against the layer alone, as its own search arranged it, which needn't be the lowest way. What is added can squeeze the spectators into the rest of a small cell, which can cost more than on a wide face at this coverage. Only a metal atom that is added, bare or in a complex, may bond to spectators, and not if one of its ligands is their like. Any other bond to one counts as another species, and so as another step. Whether such a layer would form, or last at a process's temperature, isn't tested here. Each reactant and product is at its lowest found, in a cell of its own with the whole layer. But SiHCl3* was sought by landing the free molecule, so a lower form may lie behind a barrier. A path may pass through such a form, and the values still count from the given one.", "the_layer_alone_in_rev-vdW-DF2": {"copies_by_their_bonds": {"Cl to 1 Si": 9, "Cl to 1 Ni and 1 Si": 1}, "it_rebuilds_the_face": "It moves atoms of the slab by up to about 1.0 Å."}, "search": "The learned potential PET-MAD began 18 scans and 40 guesses with the bonds half made, tried tops in 112 further arrangements of the spectators, and refined the lowest. DFT tried 2 of its lowest paths, and a lower one may exist. Moves between sites, of the spectators too, are taken to be faster than the step.", "known_errors": ["Against 15 barriers of small molecules on Ru, Rh, Ir and NiAl, derived from measurements (three are those of functionals that match molecular beams, one of them RPBE), the mean absolute error was 0.41 eV (46% of the mean size) in rev-vdW-DF2, 0.50 (55%) in r²SCAN+rVV10, 0.35 (39%) in optB88-vdW and 0.16 (18%) in RPBE. On average rev-vdW-DF2 put the 7 from the gas 0.56 eV (77%) too low, the 5 splittings on the surface 0.29 eV (31%) too low and the 3 recombinations 0.28 eV (22%) too high. In rev-vdW-DF2, 29 differences between them of over 0.2 eV (0.87 on average) were 58% off, and 86% had the right sign. So rev-vdW-DF2 missed our pass mark (0.2 eV and 25%, with differences under 50% off and 85% right in sign). RPBE met it. Trends between faces are barely tested. No measured case had a halogen, a precursor or a large ligand, or was on Mo or a silicide.", "That check is of clean faces. Among spectators only two values were checked, water's binding among O on Ru and CO's barrier to burning among O on Rh (with 0.44 of a layer, against the measured 0.5), and the mean absolute error was 0.18 eV (20% of the mean size) in rev-vdW-DF2, 0.33 (37%) in r²SCAN+rVV10, 0.18 (21%) in optB88-vdW and 0.27 (30%) in RPBE. These are too few for a pass.", "A lower arrangement may exist. A fragment that is no step's reactant has seldom had such a start.", "Of 161 random states and tops on covered faces, a search twice as long from another seed found one lower by over 0.1 eV for 29 (18%), by 1.12 eV at most, and only a higher one for 25. It found one for 1 of the 2 that had none.", "In 14 random cases with no spin in the narrower cells, VASP's r²SCAN+rVV10 gave the saddles' heights over their two ends within 0.008 eV of this program's on average (1.0% of their mean size), and 0.04 eV at worst."], "outcome": "The top is a saddle that was converged on DFT's forces, with a negative curvature along its mode. DFT relaxations from its two sides gave the structures before and after it. Those could stop at 0.05 eV/Å, so either may be a shelf and no true minimum.", "top_above_the_reactants_eV": {"covered": {"rev-vdW-DF2": 2.85, "r²SCAN+rVV10": 3.18, "optB88-vdW": 2.92, "RPBE": 4.35, "range": "1.50 eV, 45% of their mean size (0.33 eV without RPBE)"}, "clean": {"rev-vdW-DF2": 0.49, "r²SCAN+rVV10": 0.64, "optB88-vdW": 0.49, "RPBE": 0.87}}, "top_above_the_free_molecule_eV": {"covered": {"rev-vdW-DF2": 2.52, "r²SCAN+rVV10": 2.82, "optB88-vdW": 2.45, "RPBE": 4.55, "range": "2.10 eV, 68% of their mean size (0.37 eV without RPBE)", "signs": "agree"}, "clean": {"rev-vdW-DF2": 0.1, "r²SCAN+rVV10": 0.23, "optB88-vdW": -0.01, "RPBE": 1.1}}, "top_above_the_products_eV": {"covered": {"rev-vdW-DF2": 0.98, "r²SCAN+rVV10": 1.1, "optB88-vdW": 1.04, "RPBE": 1.06, "range": "0.12 eV, 11% of their mean size (0.12 eV without RPBE)"}, "clean": {"rev-vdW-DF2": 1.4, "r²SCAN+rVV10": 1.67, "optB88-vdW": 1.39, "RPBE": 1.61}}, "reaction_energy_eV": {"covered": {"rev-vdW-DF2": 1.87, "r²SCAN+rVV10": 2.07, "optB88-vdW": 1.88, "RPBE": 3.29, "range": "1.42 eV, 62% of their mean size (0.20 eV without RPBE)", "signs": "agree"}, "clean": {"rev-vdW-DF2": -0.91, "r²SCAN+rVV10": -1.03, "optB88-vdW": -0.9, "RPBE": -0.74}}, "rise_of_the_top_from_the_clean_face_eV": {"rev-vdW-DF2": 2.42, "r²SCAN+rVV10": 2.59, "optB88-vdW": 2.46, "RPBE": 3.45, "range": "1.03 eV, 38% of their mean size (0.17 eV without RPBE)", "signs": "agree"}, "rates": {"about": "By transition-state theory, at kT/h over the highest in free energy of the top and the two sides, with no tunnelling, diffusion or count of equivalent paths. Where two fragments meet, a constant is per site, and is to be multiplied by both coverages. The adsorbate's atoms vibrate harmonically on a rigid slab, with imaginary modes and those under 50 cm⁻¹ raised to that, which understates the entropy of what is loosely bound. They leave out the layer's own vibrations and the entropy of its arrangements.", "°C": [200, 300, 400], "forward": {"rev-vdW-DF2_zero_point_change_to_the_top_eV": -0.03, "rev-vdW-DF2_prefactor_over_the_top_at_300_°C_per_s": "2.9e+11", "log10_rate_constant_per_s": {"rev-vdW-DF2": [-18.6, -13.3, -9.6], "r²SCAN+rVV10": [-22.1, -16.2, -12.1], "optB88-vdW": [-19.3, -13.9, -10.1], "RPBE": [-34.6, -26.6, -20.9], "range": [16.0, 13.3, 11.3], "range_without_RPBE": [3.5, 2.9, 2.5]}}, "backward": {"rev-vdW-DF2_zero_point_change_to_the_top_eV": -0.03, "rev-vdW-DF2_prefactor_over_the_top_at_300_°C_per_s": "5.5e+12", "log10_rate_constant_per_s": {"rev-vdW-DF2": [2.6, 4.4, 5.6], "r²SCAN+rVV10": [1.2, 3.3, 4.7], "optB88-vdW": [1.9, 3.9, 5.2], "RPBE": [1.7, 3.6, 5.0], "range": [1.4, 1.1, 0.9], "range_without_RPBE": [1.4, 1.1, 0.9]}}, "from_the_gas": {"about": "Of an ideal gas that is trapped at every collision, and then either leaves or takes this step, on 15 sites a nm². It assumes a free way to where the path begins, which may be a ready hole in the layer, so the real chance may be orders of magnitude lower.", "collisions_per_site_and_s_at_10_Pa": [6900.0, 6300.0, 5800.0], "log10_chance_per_collision_if_the_way_in_is_free": {"rev-vdW-DF2": [-31.7, -26.8, -23.4], "r²SCAN+rVV10": [-34.9, -29.5, -25.6], "optB88-vdW": [-30.9, -26.2, -22.8], "RPBE": [-53.3, -44.7, -38.6], "range": [22.4, 18.5, 15.8], "range_without_RPBE": [4.0, 3.3, 2.8]}}}, "in_rev-vdW-DF2": {"apart": {"SiHCl3*": "it lies clear of the slab", "Cl*": "Cl to 1 Si", "SiHCl2*": "Si to 1 Si"}, "along_the_path": {"before": {"eV_against_the_top_on_the_structures_mesh": -1.84, "parting_Si2–Cl5_Å": 2.04, "bonded": "it lies clear of the slab"}, "top": {"eV_against_the_top_on_the_structures_mesh": 0.0, "parting_Si2–Cl5_Å": 2.35, "bonded": "Si to 1 Si; Cl to 1 Si"}, "after": {"eV_against_the_top_on_the_structures_mesh": -0.45, "parting_Si2–Cl5_Å": 3.25, "bonded": "Si to 1 Si; Cl to 1 Si"}}, "at_the_top": {"bonds_to_the_slab_Å": {"Si2–Si(s)": [2.87], "Cl5–Si(s)": [2.32]}, "own_bonds_Å": {"Cl1–Si2": 2.08, "Si2–H3": 1.48, "Si2–Cl4": 2.04, "Si2–Cl5": 2.35}, "bader_charge_e": -0.23, "bader_charges_e": {"Cl1": -0.71, "Si2": 2.41, "H3": -0.57, "Cl4": -0.71, "Cl5": -0.66}, "work_function_eV": {"the_layer_alone": 5.73, "with_it": 5.61}, "wavenumbers_cm-1": "113i 57 68 75 91 124 172 180 212 266 435 540 646 773 2153", "to_the_nearest_spectators_Å": ["H3–Cl(l) 2.49", "H3–Cl(l) 2.83", "Si2–Cl(l) 2.94"], "structure_Å": "Cl1 0.00 0.00 3.92; Si2 -1.24 -0.37 2.29; H3 -1.45 1.03 1.84; Cl4 -2.97 -1.13 3.06; Cl5 -0.06 -2.38 1.95; Si(s) -1.82 -0.54 -0.52; Si(s) 0.22 -3.21 -0.19; Cl(l) -3.09 2.84 1.34; Cl(l) 0.21 3.26 1.28; Cl(l) 1.09 0.35 0.64"}}, "notes": ["The two faces' tops are bound in unlike ways, so their difference includes a change of path.", "In RPBE the reactant lies above the free molecule at this structure, so barriers and rates from that state mean little there."], "doubts": ["Some of these results are doubtful; see the notes after them."], "notes_on_the_results": {"doubts": ["SiHCl3*, with the layer, moves an atom of the slab by about 1.03 Å, so it doesn't simply lie on the face as that was cut.", "Cl*, with the layer, moves an atom of the slab by about 1.06 Å, so it doesn't simply lie on the face as that was cut.", "SiHCl2*, with the layer, moves an atom of the slab by about 1.28 Å, so it doesn't simply lie on the face as that was cut.", "In rev-vdW-DF2 1 of 2 starts of SiHCl2* didn't stay as they were. The lowest of those moved an atom of the surface by 1.9 Å, 0.22 eV below the given state, which may be short-lived.", "The top, with the layer, moves an atom of the slab by about 1.13 Å, so it doesn't simply lie on the face as that was cut."]}, "run_times": ["a search for a fragment's layers with the learned potential PET-MAD (126 atoms): 3,204 s on 16 vCPUs (AMD EPYC).", "anneals by molecular dynamics, and relaxations with a learned potential, and not DFT (118 atoms): 46 s on one shared H100.", "relaxations with a learned potential, and not DFT (118 atoms): 1 s on one shared H100.", "rev-vdW-DF2 relaxation of a slab in our DFT code, 3 runs (118 atoms): 81 to 129 s each on 16 vCPUs (AMD EPYC).", "rev-vdW-DF2 single point on a slab in our DFT code, with a search for lower electronic states, 4 runs (118 to 123 atoms): 28 to 426 s each on 16 vCPUs (AMD EPYC).", "a search for a fragment's poses with the learned potential PET-MAD (113 atoms): 843 s on 16 vCPUs (Intel Xeon).", "a search for a step's saddles with the learned potential PET-MAD, 2 runs (113 to 123 atoms): 2,363 to 3,480 s each on 16 vCPUs (AMD EPYC).", "a search for a fragment's poses among spectators with the learned potential PET-MAD (123 atoms): 658 s on 16 vCPUs (AMD EPYC).", "rev-vdW-DF2 search for a saddle and its ends in our DFT code, with the learned potential PET-MAD choosing the steps (123 atoms): 1,212 s on 16 vCPUs (Intel Xeon).", "r²SCAN+rVV10 single point on a slab in our DFT code, with a search for lower electronic states, 2 runs (118 to 123 atoms): 213 to 235 s each on 16 vCPUs (AMD EPYC).", "optB88-vdW single point on a slab in our DFT code, with a search for lower electronic states, 2 runs (118 to 123 atoms): 100 to 213 s each on 16 vCPUs (Intel Xeon).", "RPBE single point on a slab in our DFT code, with a search for lower electronic states, 2 runs (118 to 123 atoms): 67 to 169 s each on 16 vCPUs (Intel Xeon).", "rev-vdW-DF2 force constants of an adsorbate by finite differences in our DFT code (123 atoms): 1,124 s on 16 vCPUs (Intel Xeon)."]}